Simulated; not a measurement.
{"material": "amorphous SiO₂/largely crystalline HfO₂ with an oxide layer of 50% B and 50% Ra", "family": "dipole layers between amorphous silica and largely crystalline hafnia", "design": {"dopant": "Ra", "codopant": "B", "share": 50}, "added_cations_1e14_per_cm2": {"B": 3.63, "Ra": 3.63}, "method": "Learned potentials made this structure. NEP89 quenched the two films, and PET-MAD relaxed them, and then, with every mass set to 25 u, melted the middle of the stack at 5000 K, held it at 3200 K for 4.5 ps, cooled it to 1400 K in 9 ps and then to 100 K, and relaxed it. r²SCAN at 500 eV (PAW, Γ point, dipole correction) then relaxed it for up to 12 steps, towards 0.12 eV/Å. Atoms tagged 0 stayed where the potentials put them, and those tagged 2 moved as one body. The undoped stacks' and crystalline oxides' values were calculated beforehand in the DFT code, with the same PAW files. A threshold shift is the vacuum step of a blank, which is the same stack with a layer of HfO₂, less this stack's.", "check_against_measurements": "This method missed its check: for six elements, differences between mean shifts were 0.32 V off, where 0.25 was allowed and predicting no change gives 0.44. That supports a large change's direction, and not its size. The other quantities are unchecked. No measured shift was compared for B. No measured shift was compared for Ra.", "limits": "There is no silicon channel, gate metal or fixed charge, and the layer was put at the interface by hand. The potentials have no explicit long-range electrostatics. PET-MAD's energies favour large dipoles more than r²SCAN's do, so it probably exaggerates differences between layers. The slab's free faces can set its gap. The melt's height is fixed by an assumed volume for each oxide, which the added thickness mostly repeats.", "note": "This is one small glass. Its step scatters from glass to glass by 0.6 to 1.2 V, depending on the layer, so only the mean of many is a prediction. A state's shares are as the DFT code divides it among the atoms, and another division would give other shares.", "zero_of_the_shifts": "The blank only adds HfO₂ to HfO₂, which should shift nothing, yet its vacuum step lies 0.26 ± 0.05 V from that of the stack with no layer, for an unknown cause. So the zero of these shifts is unsure by about that much, and those from the blank were mostly more negative than the measured ones.", "threshold_shift_of_all_cells_V": {"mean": -0.933, "standard_error": 0.08, "cells": 128, "mean_from_the_stack_with_no_layer": -0.669}, "r2SCAN": {"vacuum_step_hafnia_less_silica_eV": -0.022, "slab_gap_eV": 3.953, "highest_filled_state_shares": {"O": 0.95, "Si": 0.0, "Hf": 0.02, "Ra": 0.02, "B": 0.02}, "lowest_empty_state_shares": {"O": 0.67, "Si": 0.17, "Hf": 0.08, "Ra": 0.07, "B": 0.01}, "threshold_shift_V": -1.549, "largest_force_left_eV_per_angstrom": 0.102, "dopants": {"B": {"effective_coordination_number": 2.94, "oxygen_bond_angstrom": 1.369, "share_of_its_oxygens_on_Si": 0.27, "share_of_its_oxygens_on_Hf": 0.45}, "Ra": {"effective_coordination_number": 6.31, "oxygen_bond_angstrom": 2.818, "share_of_its_oxygens_on_Si": 0.04, "share_of_its_oxygens_on_Hf": 0.87}}, "Si_O_Si_bridges": 46, "oxygens_on_one_Si": 4, "O_O_bonds": 0}, "structure_from_the_learned_potentials": {"cell_angstrom": [10.5, 10.5, 29.0], "elements": "O Si Si O O Si Si O O Si O O O O O O Si Si O O O O O Si O O O O O Si O O Si Si Si O O O O O Si O Si O O Si O Si O O O O O O Si Si Si O Si O Si O O O O O Si Si Si O O O O O O O Hf O O Hf Hf O Hf O Hf O O Hf O O O Hf O O Hf O Hf O O Hf O O O O Hf O O O Hf Hf O O O Hf O Hf O Hf O O O Hf O Hf O Hf O O O Hf O O Hf O O Hf O Hf O O O Hf O O O O O O O O O Ra O B Ra Ra B B O B O Ra", "tags": "011101101001001000001100111100000101100011010011010001100011010011011000122121121211212112122221111211222212211222212111211221121211122122112122111111111111111111", "positions_angstrom": [[3.617, 1.126, 7.218], [0.148, 1.938, 11.313], [7.991, 0.619, 11.608], [8.008, 0.836, 10.02], [2.63, 7.328, 5.391], [7.0, 5.617, 11.47], [3.045, 1.343, 11.28], [6.095, 4.151, 5.628], [7.502, 6.84, 12.502], [1.507, 3.139, 6.014], [9.418, 0.23, 5.845], [2.074, 8.343, 9.889], [2.141, 4.634, 5.775], [0.182, 6.115, 5.837], [6.054, 2.864, 10.005], [10.441, 2.784, 5.682], [6.279, 2.517, 5.818], [1.749, 6.162, 6.167], [7.219, 9.412, 6.697], [8.988, 1.961, 7.768], [3.091, 10.262, 11.621], [8.881, 4.075, 13.933], [2.459, 2.173, 5.117], [8.832, 9.543, 6.798], [6.285, 4.275, 12.16], [4.392, 8.194, 11.023], [7.835, 9.601, 16.92], [2.025, 7.982, 12.525], [9.32, 8.074, 6.402], [2.61, 7.685, 8.487], [4.846, 8.746, 6.158], [6.202, 2.205, 7.417], [6.778, 5.261, 6.619], [8.545, 8.087, 12.076], [9.443, 6.507, 6.773], [0.044, 1.143, 9.902], [8.681, 2.178, 16.453], [1.699, 2.822, 7.609], [9.465, 6.393, 8.405], [7.808, 2.2, 5.367], [0.82, 7.92, 13.677], [5.926, 6.256, 10.462], [3.26, 8.761, 5.934], [9.019, 7.727, 10.573], [5.09, 1.649, 5.102], [9.194, 1.832, 6.143], [2.934, 1.6, 9.705], [2.849, 8.675, 11.29], [9.324, 9.931, 8.296], [8.277, 5.222, 10.564], [3.969, 6.852, 8.8], [2.619, 8.9, 7.412], [6.53, 4.688, 8.118], [1.625, 1.775, 11.977], [5.846, 2.77, 11.594], [3.077, 2.262, 8.245], [6.088, 8.315, 7.064], [6.265, 6.781, 6.574], [9.414, 6.255, 9.988], [9.402, 1.288, 12.261], [3.602, 1.123, 5.587], [7.83, 9.567, 12.044], [8.343, 5.433, 6.274], [1.749, 6.509, 7.775], [0.626, 2.011, 17.938], [8.385, 7.028, 17.168], [5.746, 3.326, 8.496], [9.239, 0.887, 8.959], [5.122, 7.446, 9.764], [5.972, 8.356, 8.697], [3.092, 10.142, 5.084], [4.138, 3.494, 8.345], [3.041, 3.929, 17.666], [0.314, 7.946, 21.892], [0.362, 9.697, 23.847], [8.428, 0.033, 14.92], [1.728, 9.696, 22.372], [0.331, 4.853, 18.592], [6.928, 9.643, 20.2], [6.977, 2.689, 22.391], [8.064, 8.411, 18.624], [5.566, 0.944, 21.902], [2.111, 4.4, 19.344], [9.253, 10.274, 19.157], [9.569, 4.44, 23.483], [0.67, 6.662, 14.683], [8.421, 9.693, 23.912], [9.538, 3.304, 17.829], [1.302, 9.197, 14.615], [8.088, 4.439, 22.104], [1.985, 6.216, 20.27], [6.977, 6.19, 22.39], [3.164, 9.694, 23.906], [8.423, 6.193, 23.912], [1.728, 2.695, 22.369], [4.284, 5.334, 16.138], [5.06, 7.347, 19.85], [9.843, 4.763, 16.304], [1.566, 7.308, 17.63], [6.98, 9.691, 22.386], [9.93, 7.596, 19.084], [1.538, 9.92, 20.163], [5.607, 2.689, 23.863], [5.561, 4.438, 21.904], [1.727, 6.196, 22.372], [2.843, 7.946, 22.088], [6.95, 6.31, 20.276], [8.092, 7.941, 22.099], [9.567, 7.942, 23.482], [1.406, 7.974, 19.525], [6.058, 7.92, 18.299], [5.563, 7.935, 21.904], [8.422, 2.689, 23.916], [9.569, 0.942, 23.481], [5.608, 6.187, 23.863], [6.636, 0.778, 16.206], [0.312, 4.444, 21.891], [0.322, 1.046, 19.612], [9.227, 2.336, 19.683], [6.48, 1.21, 18.146], [0.364, 2.695, 23.848], [8.791, 2.169, 14.438], [6.679, 2.266, 14.903], [4.31, 4.443, 23.484], [5.606, 9.691, 23.853], [10.27, 6.466, 17.308], [10.046, 9.169, 16.225], [2.845, 0.943, 22.086], [4.582, 5.436, 19.37], [4.31, 7.942, 23.484], [4.849, 0.056, 16.088], [3.508, 8.416, 19.211], [7.667, 0.987, 19.699], [2.841, 4.448, 22.088], [0.363, 6.193, 23.849], [6.362, 4.518, 19.668], [0.316, 0.949, 21.89], [4.312, 0.942, 23.483], [7.619, 4.251, 18.185], [6.615, 2.645, 20.342], [8.094, 0.942, 22.096], [0.391, 4.499, 14.494], [3.165, 2.694, 23.899], [3.164, 6.196, 23.904], [0.31, 5.764, 10.631], [1.737, 10.048, 16.764], [4.307, 2.221, 11.902], [2.174, 4.363, 15.514], [1.067, 4.726, 12.622], [9.848, 8.186, 13.018], [10.377, 3.479, 10.993], [3.806, 8.054, 16.41], [0.288, 2.446, 14.596], [3.192, 4.608, 16.424], [2.668, 1.63, 15.32], [4.098, 0.618, 19.452], [8.828, 9.755, 15.968], [0.446, 4.661, 11.446], [6.837, 1.606, 12.193], [0.881, 9.506, 15.924], [1.878, 2.595, 20.212], [6.922, 5.03, 15.671]]}, "structure_after_r2SCAN": {"cell_angstrom": [10.5, 10.5, 29.0], "elements": "O Si Si O O Si Si O O Si O O O O O O Si Si O O O O O Si O O O O O Si O O Si Si Si O O O O O Si O Si O O Si O Si O O O O O O Si Si Si O Si O Si O O O O O Si Si Si O O O O O O O Hf O O Hf Hf O Hf O Hf O O Hf O O O Hf O O Hf O Hf O O Hf O O O O Hf O O O Hf Hf O O O Hf O Hf O Hf O O O Hf O Hf O Hf O O O Hf O O Hf O O Hf O Hf O O O Hf O O O O O O O O O Ra O B Ra Ra B B O B O Ra", "tags": "011101101001001000001100111100000101100011010011010001100011010011011000122121121211212112122221111211222212211222212111211221121211122122112122111111111111111111", "positions_angstrom": [[3.617, 1.126, 7.218], [0.244, 2.041, 11.24], [8.051, 0.735, 11.636], [8.044, 0.878, 10.032], [2.63, 7.328, 5.391], [7.082, 5.678, 11.472], [3.106, 1.391, 11.286], [6.095, 4.151, 5.628], [7.555, 6.95, 12.478], [1.507, 3.139, 6.014], [9.418, 0.23, 5.845], [2.123, 8.402, 9.866], [2.141, 4.634, 5.775], [0.182, 6.115, 5.837], [6.073, 2.892, 10.001], [10.441, 2.784, 5.682], [6.279, 2.517, 5.818], [1.749, 6.162, 6.167], [7.219, 9.412, 6.697], [8.988, 1.961, 7.768], [3.255, 10.307, 11.547], [9.213, 4.457, 13.715], [2.459, 2.173, 5.117], [8.832, 9.543, 6.798], [6.352, 4.344, 12.134], [4.431, 8.161, 11.025], [8.07, 10.049, 16.722], [2.066, 8.094, 12.467], [9.32, 8.074, 6.402], [2.61, 7.685, 8.487], [4.846, 8.746, 6.158], [6.202, 2.205, 7.417], [6.778, 5.261, 6.619], [8.618, 8.19, 12.058], [9.443, 6.507, 6.773], [0.081, 1.198, 9.854], [9.03, 2.487, 16.356], [1.699, 2.822, 7.609], [9.465, 6.393, 8.405], [7.808, 2.2, 5.367], [0.924, 8.206, 13.65], [6.013, 6.275, 10.424], [3.26, 8.761, 5.934], [9.072, 7.805, 10.553], [5.09, 1.649, 5.102], [9.194, 1.832, 6.143], [2.955, 1.63, 9.704], [2.921, 8.74, 11.255], [9.324, 9.931, 8.296], [8.38, 5.279, 10.603], [3.969, 6.852, 8.8], [2.619, 8.9, 7.412], [6.53, 4.688, 8.118], [1.668, 1.748, 11.955], [5.878, 2.842, 11.601], [3.077, 2.262, 8.245], [6.088, 8.315, 7.064], [6.265, 6.781, 6.574], [9.477, 6.326, 9.992], [9.45, 1.513, 12.183], [3.602, 1.123, 5.587], [7.92, 9.673, 12.053], [8.343, 5.433, 6.274], [1.749, 6.509, 7.775], [0.998, 2.404, 17.748], [8.825, 7.472, 16.884], [5.746, 3.326, 8.496], [9.256, 0.894, 8.965], [5.141, 7.429, 9.761], [5.972, 8.356, 8.697], [3.092, 10.142, 5.084], [4.138, 3.494, 8.345], [3.367, 4.426, 17.441], [0.706, 8.37, 21.712], [0.754, 10.121, 23.667], [8.641, 0.453, 14.693], [2.12, 10.12, 22.192], [0.664, 5.244, 18.393], [7.286, 10.038, 20.014], [7.369, 3.113, 22.21], [8.51, 8.819, 18.375], [5.958, 1.368, 21.722], [2.441, 4.847, 19.141], [9.607, 10.689, 18.946], [9.961, 4.864, 23.302], [0.797, 7.01, 14.731], [8.813, 10.117, 23.732], [9.853, 3.708, 17.684], [1.457, 9.539, 14.438], [8.48, 4.863, 21.924], [2.342, 6.639, 20.079], [7.369, 6.614, 22.21], [3.556, 10.118, 23.726], [8.815, 6.617, 23.732], [2.12, 3.119, 22.189], [4.594, 5.865, 15.918], [5.523, 7.809, 19.642], [10.145, 5.082, 16.129], [2.037, 7.579, 17.409], [7.372, 10.115, 22.206], [10.385, 8.032, 18.79], [1.912, 10.328, 19.956], [5.999, 3.113, 23.682], [5.954, 4.863, 21.724], [2.119, 6.62, 22.192], [3.235, 8.37, 21.908], [7.39, 6.74, 20.102], [8.484, 8.365, 21.918], [9.959, 8.366, 23.302], [1.863, 8.383, 19.242], [6.522, 8.285, 18.076], [5.955, 8.359, 21.723], [8.814, 3.113, 23.735], [9.961, 1.366, 23.301], [6.0, 6.612, 23.683], [6.924, 1.275, 16.098], [0.704, 4.868, 21.71], [0.694, 1.446, 19.43], [9.603, 2.722, 19.527], [6.79, 1.669, 18.03], [0.756, 3.119, 23.668], [9.07, 2.576, 14.346], [7.034, 2.794, 14.813], [4.702, 4.867, 23.304], [5.998, 10.116, 23.673], [10.696, 6.838, 17.02], [10.273, 9.687, 16.077], [3.238, 1.367, 21.906], [5.018, 5.891, 19.212], [4.702, 8.366, 23.304], [5.136, 0.618, 15.964], [3.943, 8.839, 19.02], [8.021, 1.387, 19.534], [3.233, 4.872, 21.908], [0.755, 6.617, 23.668], [6.771, 4.954, 19.518], [0.708, 1.373, 21.71], [4.704, 1.366, 23.302], [7.991, 4.652, 18.016], [7.031, 3.081, 20.18], [8.486, 1.366, 21.915], [0.699, 4.812, 14.334], [3.557, 3.118, 23.719], [3.557, 6.62, 23.723], [0.422, 5.896, 10.531], [2.02, 10.286, 16.627], [4.332, 2.315, 11.895], [2.517, 4.815, 15.283], [1.389, 4.927, 12.443], [9.927, 8.323, 12.988], [10.644, 3.594, 10.886], [4.245, 8.547, 16.213], [0.581, 2.81, 14.475], [3.526, 5.116, 16.194], [2.852, 2.095, 15.62], [4.445, 1.062, 19.345], [9.05, 10.216, 15.769], [0.684, 4.798, 11.328], [6.846, 1.661, 12.186], [1.116, 9.878, 15.762], [2.252, 3.038, 20.019], [7.28, 5.556, 15.497]]}, "run_times": ["melt and quench of 2 cells with the learned potential PET-MAD, 64 runs (162 atoms): 3,363 to 5,382 s each on 4 vCPUs (AMD EPYC).", "r²SCAN relaxation, 128 runs (162 atoms): 277 to 1,927 s each on 16 vCPUs (AMD EPYC, Intel Xeon).", "HSE06 single point, 4 runs (162 atoms): 402 to 919 s each on 16 vCPUs (AMD EPYC, Intel Xeon)."]}